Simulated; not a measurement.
{"material": "amorphous SiO₂/largely crystalline HfO₂ with an oxide layer of 75% Cs and 25% Pb", "family": "dipole layers between amorphous silica and largely crystalline hafnia", "design": {"dopant": "Cs", "codopant": "Pb", "share": 25}, "added_cations_1e14_per_cm2": {"Cs": 5.44, "Pb": 1.81}, "method": "Learned potentials made this structure. NEP89 quenched the two films, and PET-MAD relaxed them, and then, with every mass set to 25 u, melted the middle of the stack at 5000 K, held it at 3200 K for 4.5 ps, cooled it to 1400 K in 9 ps and then to 100 K, and relaxed it. r²SCAN at 500 eV (PAW, Γ point, dipole correction) then relaxed it for up to 12 steps, towards 0.12 eV/Å. Atoms tagged 0 stayed where the potentials put them, and those tagged 2 moved as one body. The undoped stacks' and crystalline oxides' values were calculated beforehand in the DFT code, with the same PAW files. A threshold shift is the vacuum step of a blank, which is the same stack with a layer of HfO₂, less this stack's.", "check_against_measurements": "This method missed its check: for six elements, differences between mean shifts were 0.32 V off, where 0.25 was allowed and predicting no change gives 0.44. That supports a large change's direction, and not its size. The other quantities are unchecked. No measured shift was compared for Cs. No measured shift was compared for Pb.", "limits": "There is no silicon channel, gate metal or fixed charge, and the layer was put at the interface by hand. The potentials have no explicit long-range electrostatics. PET-MAD's energies favour large dipoles more than r²SCAN's do, so it probably exaggerates differences between layers. The slab's free faces can set its gap. The melt's height is fixed by an assumed volume for each oxide, which the added thickness mostly repeats.", "note": "This is one small glass. Its step scatters from glass to glass by 0.6 to 1.2 V, depending on the layer, so only the mean of many is a prediction. A state's shares are as the DFT code divides it among the atoms, and another division would give other shares.", "zero_of_the_shifts": "The blank only adds HfO₂ to HfO₂, which should shift nothing, yet its vacuum step lies 0.26 ± 0.05 V from that of the stack with no layer, for an unknown cause. So the zero of these shifts is unsure by about that much, and those from the blank were mostly more negative than the measured ones.", "threshold_shift_of_all_cells_V": {"mean": -2.036, "standard_error": 0.105, "cells": 127, "mean_from_the_stack_with_no_layer": -1.767}, "r2SCAN": {"vacuum_step_hafnia_less_silica_eV": 0.542, "slab_gap_eV": 3.28, "highest_filled_state_shares": {"O": 0.95, "Si": 0.0, "Hf": 0.05, "Cs": 0.0, "Pb": 0.0}, "lowest_empty_state_shares": {"O": 0.43, "Si": 0.04, "Hf": 0.03, "Cs": 0.06, "Pb": 0.45}, "threshold_shift_V": -2.15, "largest_force_left_eV_per_angstrom": 0.115, "dopants": {"Cs": {"effective_coordination_number": 5.93, "oxygen_bond_angstrom": 3.112, "share_of_its_oxygens_on_Si": 0.53, "share_of_its_oxygens_on_Hf": 0.5}, "Pb": {"effective_coordination_number": 3.41, "oxygen_bond_angstrom": 2.357, "share_of_its_oxygens_on_Si": 0.29, "share_of_its_oxygens_on_Hf": 0.71}}, "Si_O_Si_bridges": 47, "oxygens_on_one_Si": 3, "O_O_bonds": 0}, "structure_from_the_learned_potentials": {"cell_angstrom": [10.5, 10.5, 30.0], "elements": "O O O Si O Si O Si O O O Si Si O Si O Si O O Si O O O Si Si O O O Si Si O Si O Si O Si O Si O Si O O Si O Si O O O O Si O O O O O O O O O O Si O Si O Si O O O O O Si O Hf Hf O Hf O O O O O O Hf O Hf Hf O Hf O Hf O O O O O Hf Hf Hf O O Hf O Hf O O O O Hf Hf O O O Hf O O O Hf O O Hf O O O Hf O O O O O O Hf O Hf O O O Hf O O Hf O O Hf O Cs Cs Cs O Pb Cs Cs O Cs Pb O O O", "tags": "1110100110100011111010010000001110010101011001001011010100111100100011102221121221221211112211121112121211212121221211222122212121112122121212211111111111111", "positions_angstrom": [[2.448, 5.938, 9.837], [4.195, 2.237, 11.865], [4.377, 0.591, 9.722], [3.048, 6.274, 8.388], [6.079, 6.406, 9.951], [3.704, 4.766, 5.923], [3.866, 1.414, 7.433], [4.468, 0.733, 11.328], [3.021, 7.658, 11.688], [5.513, 8.206, 5.308], [7.554, 5.875, 12.005], [8.765, 9.824, 6.241], [5.03, 0.634, 8.25], [2.208, 0.648, 5.484], [2.379, 9.137, 11.454], [5.964, 0.243, 11.699], [5.666, 7.528, 8.888], [8.208, 9.887, 10.576], [8.48, 1.72, 9.768], [8.962, 6.721, 6.432], [7.232, 6.965, 14.427], [8.94, 5.704, 7.712], [10.147, 10.12, 5.396], [2.457, 6.112, 11.466], [7.987, 1.631, 8.228], [7.657, 6.452, 5.462], [0.04, 3.918, 8.869], [5.44, 9.821, 7.359], [5.764, 9.775, 5.752], [8.961, 4.293, 8.508], [3.4, 10.247, 12.063], [6.758, 9.471, 11.021], [1.496, 1.563, 8.715], [3.611, 1.467, 5.833], [2.461, 5.691, 5.32], [7.652, 7.306, 12.937], [8.666, 0.412, 7.431], [10.084, 9.576, 13.021], [1.766, 6.825, 7.567], [1.243, 10.478, 8.953], [6.324, 6.992, 7.506], [8.029, 4.556, 9.836], [3.939, 3.678, 11.137], [6.371, 1.542, 8.3], [6.106, 6.777, 5.9], [0.959, 9.153, 12.234], [8.414, 3.063, 7.578], [5.112, 5.533, 5.497], [2.209, 9.519, 9.877], [1.471, 6.856, 5.958], [6.043, 8.897, 9.666], [10.362, 10.277, 9.723], [4.819, 0.511, 5.156], [3.53, 4.986, 12.017], [8.879, 8.308, 6.837], [5.545, 4.073, 10.769], [3.632, 4.993, 7.544], [3.628, 3.132, 5.51], [1.056, 5.916, 12.163], [0.177, 2.083, 10.859], [9.407, 0.696, 10.658], [6.654, 8.341, 12.183], [1.202, 9.896, 5.903], [1.726, 8.403, 5.423], [6.775, 5.181, 10.686], [1.096, 9.805, 7.507], [4.09, 7.516, 8.586], [7.354, 10.024, 5.424], [9.483, 0.434, 12.308], [2.559, 3.368, 10.22], [1.053, 2.8, 9.7], [10.402, 6.494, 5.69], [4.048, 9.36, 24.41], [9.304, 9.355, 24.422], [5.194, 0.607, 24.844], [2.427, 9.282, 20.793], [0.256, 10.483, 17.484], [0.268, 2.355, 23.025], [1.385, 7.556, 21.057], [5.52, 5.859, 23.025], [5.19, 4.11, 24.839], [7.409, 6.601, 18.023], [4.044, 5.857, 24.409], [8.05, 2.356, 22.839], [4.714, 2.152, 20.828], [1.386, 0.607, 23.307], [0.705, 3.893, 18.694], [8.955, 0.054, 18.629], [3.1, 5.566, 19.796], [0.998, 5.702, 19.923], [0.271, 9.357, 23.026], [8.046, 5.859, 22.838], [1.083, 6.488, 18.024], [9.766, 1.574, 19.619], [1.696, 8.738, 15.986], [1.38, 7.606, 23.303], [5.741, 9.422, 20.437], [3.86, 0.588, 18.401], [4.122, 8.05, 20.843], [2.754, 0.612, 24.782], [1.192, 0.464, 15.892], [10.448, 7.602, 24.837], [1.02, 8.454, 17.79], [5.19, 7.608, 24.84], [6.252, 0.799, 21.234], [1.345, 0.499, 21.194], [8.008, 0.608, 24.8], [4.341, 6.051, 21.134], [4.045, 2.357, 24.412], [9.939, 5.283, 15.745], [2.793, 5.854, 22.82], [0.665, 2.403, 15.818], [1.382, 4.105, 23.304], [2.799, 9.368, 22.822], [1.157, 4.068, 21.219], [5.526, 9.36, 23.03], [0.987, 2.326, 20.226], [9.547, 6.092, 20.136], [2.751, 4.108, 24.778], [9.302, 2.353, 24.421], [0.265, 5.854, 23.021], [9.118, 8.193, 12.95], [8.005, 7.608, 24.795], [6.636, 4.108, 23.321], [10.447, 4.104, 24.839], [9.617, 8.484, 18.532], [2.798, 2.355, 22.821], [3.097, 0.713, 16.543], [2.751, 7.609, 24.772], [7.689, 9.416, 19.802], [8.17, 7.387, 19.644], [3.981, 0.155, 20.591], [9.3, 5.853, 24.42], [7.856, 0.703, 17.291], [8.004, 4.106, 24.795], [8.054, 9.365, 22.839], [0.794, 4.202, 16.7], [10.452, 0.604, 24.842], [6.511, 7.384, 20.994], [6.64, 0.608, 23.324], [2.414, 9.434, 18.789], [5.524, 2.358, 23.031], [6.635, 7.608, 23.322], [2.815, 2.106, 19.491], [9.841, 3.759, 13.045], [4.806, 8.547, 15.737], [9.97, 7.37, 9.951], [5.201, 9.62, 18.526], [1.269, 6.619, 14.619], [4.637, 4.498, 17.495], [7.512, 1.186, 14.724], [10.405, 10.118, 14.489], [7.89, 3.637, 19.478], [8.655, 7.154, 16.243], [5.273, 4.156, 21.07], [5.25, 1.997, 18.946], [2.305, 5.024, 15.795]]}, "structure_after_r2SCAN": {"cell_angstrom": [10.5, 10.5, 30.0], "elements": "O O O Si O Si O Si O O O Si Si O Si O Si O O Si O O O Si Si O O O Si Si O Si O Si O Si O Si O Si O O Si O Si O O O O Si O O O O O O O O O O Si O Si O Si O O O O O Si O Hf Hf O Hf O O O O O O Hf O Hf Hf O Hf O Hf O O O O O Hf Hf Hf O O Hf O Hf O O O O Hf Hf O O O Hf O O O Hf O O Hf O O O Hf O O O O O O Hf O Hf O O O Hf O O Hf O O Hf O Cs Cs Cs O Pb Cs Cs O Cs Pb O O O", "tags": "1110100110100011111010010000001110010101011001001011010100111100100011102221121221221211112211121112121211212121221211222122212121112122121212211111111111111", "positions_angstrom": [[2.492, 5.867, 9.816], [4.152, 2.178, 11.864], [4.364, 0.558, 9.71], [3.048, 6.274, 8.388], [6.048, 6.352, 9.928], [3.704, 4.766, 5.923], [3.866, 1.414, 7.433], [4.43, 0.678, 11.322], [2.957, 7.567, 11.675], [5.513, 8.206, 5.308], [7.492, 5.794, 11.996], [8.765, 9.824, 6.241], [5.03, 0.634, 8.25], [2.208, 0.648, 5.484], [2.346, 9.051, 11.442], [5.926, 0.189, 11.694], [5.658, 7.498, 8.894], [8.184, 9.875, 10.598], [8.476, 1.682, 9.77], [8.962, 6.721, 6.432], [7.118, 6.931, 14.391], [8.94, 5.704, 7.712], [10.147, 10.12, 5.396], [2.384, 6.022, 11.445], [7.987, 1.631, 8.228], [7.657, 6.452, 5.462], [0.04, 3.918, 8.869], [5.44, 9.821, 7.359], [5.764, 9.775, 5.752], [8.961, 4.293, 8.508], [3.363, 10.177, 12.029], [6.738, 9.433, 11.016], [1.462, 1.535, 8.743], [3.611, 1.467, 5.833], [2.461, 5.691, 5.32], [7.592, 7.227, 12.915], [8.666, 0.412, 7.431], [10.06, 9.434, 13.016], [1.766, 6.825, 7.567], [1.221, 10.446, 8.971], [6.324, 6.992, 7.506], [7.991, 4.524, 9.808], [3.895, 3.629, 11.154], [6.371, 1.542, 8.3], [6.106, 6.777, 5.9], [0.92, 9.058, 12.197], [8.414, 3.063, 7.578], [5.112, 5.533, 5.497], [2.181, 9.456, 9.863], [1.471, 6.856, 5.958], [6.057, 8.87, 9.641], [10.336, 10.236, 9.727], [4.819, 0.511, 5.156], [3.473, 4.922, 12.046], [8.879, 8.308, 6.837], [5.494, 4.027, 10.762], [3.632, 4.993, 7.544], [3.628, 3.132, 5.51], [0.941, 5.764, 11.997], [0.141, 2.044, 10.876], [9.398, 0.653, 10.685], [6.621, 8.271, 12.131], [1.202, 9.896, 5.903], [1.726, 8.403, 5.423], [6.731, 5.124, 10.672], [1.096, 9.805, 7.507], [4.09, 7.516, 8.586], [7.354, 10.024, 5.424], [9.504, 0.338, 12.338], [2.526, 3.318, 10.232], [1.02, 2.78, 9.726], [10.402, 6.494, 5.69], [3.836, 8.531, 24.556], [9.093, 8.526, 24.568], [4.983, -0.222, 24.99], [2.231, 8.463, 20.943], [0.094, 9.728, 17.652], [0.057, 1.526, 23.172], [1.171, 6.747, 21.204], [5.309, 5.03, 23.171], [4.979, 3.281, 24.986], [7.143, 5.856, 18.101], [3.832, 5.028, 24.556], [7.839, 1.526, 22.985], [4.522, 1.324, 21.005], [1.174, -0.222, 23.454], [0.51, 3.152, 18.883], [8.778, -0.735, 18.777], [2.892, 4.755, 19.95], [0.772, 4.899, 20.13], [0.06, 8.528, 23.173], [7.834, 5.03, 22.985], [0.878, 5.695, 18.191], [9.564, 0.787, 19.778], [1.369, 7.877, 16.07], [1.169, 6.777, 23.45], [5.551, 8.595, 20.606], [3.673, -0.238, 18.571], [3.927, 7.22, 20.999], [2.543, -0.217, 24.929], [1.0, -0.031, 16.118], [10.236, 6.772, 24.984], [0.809, 7.682, 17.911], [4.979, 6.778, 24.987], [6.048, -0.032, 21.386], [1.146, -0.326, 21.327], [7.797, -0.222, 24.947], [4.132, 5.222, 21.29], [3.834, 1.528, 24.558], [9.785, 4.751, 15.889], [2.582, 5.025, 22.967], [0.608, 1.884, 16.164], [1.17, 3.276, 23.451], [2.588, 8.539, 22.968], [0.946, 3.259, 21.378], [5.314, 8.531, 23.177], [0.789, 1.52, 20.384], [9.312, 5.299, 20.233], [2.54, 3.279, 24.924], [9.091, 1.524, 24.568], [0.054, 5.025, 23.168], [9.059, 8.089, 12.893], [7.794, 6.779, 24.942], [6.424, 3.279, 23.467], [10.236, 3.275, 24.986], [9.38, 7.667, 18.572], [2.587, 1.526, 22.968], [2.909, -0.056, 16.71], [2.54, 6.78, 24.919], [7.494, 8.61, 19.925], [7.933, 6.588, 19.748], [3.784, -0.675, 20.726], [9.088, 5.024, 24.567], [7.729, -0.044, 17.428], [7.793, 3.277, 24.941], [7.843, 8.536, 22.986], [0.653, 3.764, 16.952], [10.24, -0.225, 24.988], [6.318, 6.557, 21.111], [6.429, -0.221, 23.471], [2.234, 8.591, 18.92], [5.313, 1.528, 23.178], [6.424, 6.779, 23.468], [2.612, 1.284, 19.642], [9.542, 3.429, 13.161], [4.553, 7.242, 16.322], [9.949, 7.316, 9.991], [5.014, 8.79, 18.686], [1.138, 6.024, 14.714], [4.367, 3.556, 17.698], [7.03, -0.042, 14.875], [10.383, 9.815, 14.528], [7.696, 2.826, 19.499], [8.432, 6.572, 16.404], [5.087, 3.328, 21.207], [5.058, 1.158, 19.115], [2.191, 4.498, 15.989]]}, "run_times": ["melt and quench of 2 cells with the learned potential PET-MAD, 64 runs (157 atoms): 2,016 to 4,639 s each on 4 vCPUs (AMD EPYC, Intel Xeon).", "r²SCAN relaxation, 127 runs (157 atoms): 111 to 1,214 s each on 16 vCPUs (AMD EPYC, Intel Xeon).", "HSE06 single point, 4 runs (157 atoms): 427 to 659 s each on 16 vCPUs (AMD EPYC)."]}